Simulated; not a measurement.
{"formula": "TlUV2O8", "space_group": "P-3m1", "property": "magnetic ground state among collinear orders", "method": {"name": "r²SCAN+U (U = 1 eV on uranium and 1 eV on V)", "program": "dft", "known_error": "On oxides and halides of Ce and uranium we have tested it on only two measured magnets, which are too few to give its error."}, "notes": ["The moments are spins alone, and a site's is that within a sphere whose radius is about 0.4 of its atom's shortest bond.", "The values with spin–orbit coupling rest on a further run, with no atom moved and the spins started along c. All the others leave it out. A small change in an actinide's spin doesn't show that the coupling matters little.", "The moments on uranium are the spins alone, without the orbital moment, which opposes the spin and is usually as large or larger. The real moments on uranium, and their order, may be quite different, or they may vanish.", "In our tests on UO₂, CeO₂ and CeF₃, the gap in r²SCAN+U was about 1 to 3 eV too narrow (against the measured gaps in Chen and Kaltsoyannis, J. Phys. Chem. C 126, 11426, 2022; Lukens et al., Chemical Science, 2023; and Itoh et al., Journal of Luminescence, 2009).", "With spin–orbit coupling a gap in r²SCAN+U is usually too narrow, so it needn't be nearer the real one than the gap without."], "caution": "Some of these results are doubtful; see the notes after them.", "values": {"magnetic_order": "ferromagnetic", "kind_of_order_is_decided_in_this_method": false, "net_moment_μB_per_formula_unit": 1.0, "magnetisation_T": 0.052, "site_moments_μB": {"U": 0.89}, "with_spin_orbit": {"sizes_of_spin_moments_μB": {"U": 0.83}, "net_spin_moment_μB_per_formula_unit": 0.93}, "without_it_on_the_same_k_points": {"sizes_of_spin_moments_μB": {"U": 0.89}, "net_spin_moment_μB_per_formula_unit": 1.0}, "list_of_orders": [{"order": "spins opposed in none of the U–U pairs at 5.81 Å and all at 7.61 Å", "energy_meV_per_magnetic_atom": 0.0}, {"order": "parallel spins", "energy_meV_per_magnetic_atom": 0}, {"order": "spins opposed in 2/3 of the U–U pairs at 5.81 Å and all at 7.61 Å", "energy_meV_per_magnetic_atom": 0.1}, {"order": "spins opposed in 2/3 of the U–U pairs at 5.81 Å and none at 7.61 Å", "energy_meV_per_magnetic_atom": 0.1}]}, "structure": {"cell": {"a": 5.814, "c": 7.614}, "sites": [["Tl", "1a", 0, 0, 0], ["U", "1b", 0, 0, 0.5], ["V", "2d", "1/3", "2/3", 0.2546], ["O", "2d", "1/3", "2/3", 0.0432], ["O", "6i", 0.1693, 0.8307, 0.3306]], "relaxed_in": "r²SCAN+U (U = 1 eV on uranium and 1 eV on V)", "starting_structure": "a calculated one from the Alexandria database"}, "ground_state": {"method": "r²SCAN+U", "program": "dft", "energy_above_hull_meV_per_atom": 0}, "notes_on_the_results": {"notes": ["By their coarse meshes of k-points, the list's energies can be several meV off.", "The lowest orders that were compared lie within 1 meV per magnetic atom of each other, so in this method the crystal would order only below about 10 K, if at all, unless other pairs of spins couple more strongly.", "The magnetic order is undecided, since the lowest states are too close to rank with confidence. One of them has opposed spins and no net moment, and the values are for another.", "This is the lowest state found from five collinear starts. The list's distances and energies, per U, are from rougher runs with fewer k-points, on the structure relaxed from parallel spins. With the full k-points, and relaxed only where that promised a gain, the best other state lies within 0.1 meV per U of it. In the rougher runs, an opposed order at +0.1 meV per U has a gap in r²SCAN+U that is 0.12 eV wider than parallel spins'. The list leaves out the state without moments, which lies at +893.", "The electrons with a U may settle in several states, and this is the lowest that a search found in this cell."]}}